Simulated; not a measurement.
{"formula": "CaPdSi", "space_group": "Pnma", "property": "band gap", "method": {"name": "HSE06, without phonons or spin–orbit coupling", "program": "dft", "known_error": "In our tests HSE06 closed several narrow gaps, of up to 0.3 eV, and an optical one of 0.75 eV. A zero can also be false where the real crystal has a lower symmetry."}, "caution": "The crystal's structure or ground state is in some doubt; see the notes after the results.", "values": {"band_gap_eV": 0.0}, "structure": {"cell": {"a": 7.138, "b": 4.4, "c": 7.235}, "sites": [["Ca", "4c", 0.008, 0.25, 0.1897], ["Pd", "4c", 0.3171, 0.25, 0.9077], ["Si", "4c", 0.1796, 0.25, 0.5856]], "relaxed_in": "r²SCAN", "starting_structure": "a calculated one from the Alexandria database"}, "ground_state": {"method": "r²SCAN", "program": "dft", "energy_above_hull_meV_per_atom": 57, "band_gap_eV": 0.0, "magnetic_order": "none"}, "notes_on_the_results": {"notes": ["The remaining notes are on the crystal's structure and ground state.", "Another structure of this formula, one from the Materials Project in space group P2_1/c, lies 49 meV per atom below the crystal."]}, "run_times": {"this_property": ["HSE06 single point with band energies (12 atoms, 64 k-points, bands at 6 k-points): 44 s on 16 vCPUs (Intel Xeon)."]}}